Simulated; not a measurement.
{"formula": "CaGa2SnO6", "space_group": "R3", "property": "Bader charges", "method": {"name": "r²SCAN, with Bader's analysis of the density", "program": "our DFT code", "known_error": "In our tests on over 100 crystals, our DFT code's and VASP's mean charges of an element differed by 0.01 e in the median, and by about 0.3 e at most, in perchlorates, where our DFT code's match a calculation with all the electrons."}, "notes": ["A Bader charge is not an oxidation state: in a salt it's usually smaller, and in an alloy it also counts how the atoms share the space.", "Our own script averages the atoms' charges, and gives any maximum of the density on a bond between two like atoms of a non-metal or metalloid to those atoms.", "The values leave out spin–orbit coupling.", "The remaining notes are on the crystal's structure and ground state.", "The gap in r²SCAN is typically 20 to 30% too narrow, by our tests."], "values": {"mean_charges_e": {"Ca": 1.6, "Ga": 1.98, "Sn": 2.53, "O": -1.35}, "mean_basin_volumes_Å3": {"Ca": 11.2, "Ga": 7.3, "Sn": 10.5, "O": 12.6}}, "structure": {"cell": {"a": 5.278, "c": 13.888}, "sites": [["Ca", "3a", 0, 0, 0], ["Ga", "3a", 0, 0, 0.2254], ["Ga", "3a", 0, 0, 0.7276], ["Sn", "3a", 0, 0, 0.5177], ["O", "9b", 0.0327, 0.3407, 0.7949], ["O", "9b", 0.0862, 0.732, 0.2895]], "relaxed_in": "r²SCAN", "starting_structure": "a calculated one from the Alexandria database"}, "ground_state": {"method": "r²SCAN", "program": "our DFT code", "energy_above_hull_meV_per_atom": 79, "magnetic_order": "none"}, "run_times": {"this_property": ["Our DFT code, r²SCAN single point with Bader charges (10 atoms, 7×7×7 k-mesh): 19 s on 4 vCPUs (AMD EPYC)."]}}